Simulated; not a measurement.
{"formula": "CaMgGeO4", "space_group": "Pnma", "property": "effective masses", "method": {"name": "r²SCAN without spin–orbit coupling or phonons, as the bare bands' conductivity masses, averaged over each edge's carriers at 300 K", "program": "The DFT code and BoltzTraP2 26.3.1"}, "notes": ["A carrier's mass is the harmonic mean over directions.", "The distance to the next band is the least at one k-point, among the states within 0.1 eV of the edge.", "Coordinates of k are in the reciprocal axes of the conventional cell.", "The remaining notes are on the crystal's structure and ground state.", "The gap in r²SCAN is typically 20 to 30% too narrow, by our tests."], "caution": "Some of these results are doubtful; see the notes after them.", "structure": {"cell": {"a": 11.241, "b": 6.378, "c": 4.994}, "sites": [["Ca", "4c", 0.2255, 0.25, 0.4881], ["Mg", "4a", 0, 0, 0], ["Ge", "4c", 0.4199, 0.25, 0.9213], ["O", "4c", 0.0576, 0.25, 0.756], ["O", "4c", 0.4209, 0.25, 0.2692], ["O", "8d", 0.1475, 0.5319, 0.2645]], "relaxed_in": "r²SCAN", "starting_structure": "a calculated one from the Materials Project"}, "values": {"electron_mass_mₑ": 0.44, "electron_masses_by_direction_mₑ": {"along c": 0.41, "along b": 0.46, "along a": 0.47}, "electron_density_of_states_mass_mₑ": 0.44, "effective_density_of_conduction_states_at_300_K_per_cm3": 7.3e+18, "conduction_bottom_at": "Γ", "distance_to_the_next_conduction_band_eV": 1.11, "hole_mass_mₑ": 4.4, "hole_masses_by_direction_mₑ": {"along b": 3.2, "along a": 4.3, "along c": 7.3}, "hole_density_of_states_mass_mₑ": 6.0, "effective_density_of_valence_states_at_300_K_per_cm3": 3.7e+20, "valence_top_at": "near k = (0, 0, 0.13)", "distance_to_the_next_valence_band_eV": 0.0}, "ground_state": {"method": "r²SCAN", "program": "dft", "energy_above_hull_meV_per_atom": 0, "magnetic_order": "none"}, "notes_on_the_results": {"on_the_method": {"known_error": "We have no test on bands as narrow as its holes', whose masses depend strongly on the functional, and whose real carriers often hop as small polarons, while in our tests the electrons' masses of 12 semiconductors were 8% off HSE06's."}}, "run_times": {"this_property": ["r²SCAN single point with band energies, 6 runs (28 atoms, 24 k-points): from 8 s (bands at 36 k-points) to 35 s (bands at 320 k-points) on 16 vCPUs (AMD EPYC), summing to 2.5 min.", "r²SCAN single point with band energies (28 atoms, 24 k-points, bands at 1 k-point): 10 s on 4 vCPUs (AMD EPYC).", "BoltzTraP2, band interpolation and Boltzmann transport (28 atoms, 13 bands, 529 irreducible k-points): 14 s on 4 vCPUs (AMD EPYC).", "Together these used 41 vCPU-minutes."]}}